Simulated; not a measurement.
{"formula": "Y3CrS6", "space_group": "Pnnm", "property": "electric field gradients and quadrupole couplings", "method": {"name": "r²SCAN", "program": "dft", "known_error": "In our tests on 74 crystals, none a known magnet or with a U, 83 quadrupole couplings lay typically 10% from the measured ones, but small ones can be far off, and in four salts with nearly degenerate d orbitals Fe's Mössbauer splittings were mostly 1.6 to 3 times too large."}, "notes": ["The gradients are for atoms at rest. Vzz is the tensor's principal value of largest size. A coupling is the size of eQVzz/h, for the isotope's tabulated quadrupole moment Q (Stone, IAEA, INDC(NDS)-0833, 2021). A site's number counts its element's sites in the structure's order.", "The gradients are those of the magnetic state, whose order, uneven filling of the orbitals or slight distortion can give a site a gradient or an asymmetry that the structure's symmetry forbids. Where it makes a site's atoms differ, the largest is given. An NQR line leaves out the hyperfine field of that order, which would split it.", "The remaining notes are on the crystal's structure and ground state.", "r²SCAN can choose the wrong magnetic order, or give one to a crystal that really has none."], "caution": "Some of these results are doubtful; see the notes after them.", "structure": {"cell": {"a": 13.318, "b": 15.973, "c": 3.769}, "sites": [["Y", "4g", 0.2436, 0.099, 0], ["Y", "4g", 0.3178, 0.8527, 0], ["Y", "4g", 0.4514, 0.2792, 0], ["Cr", "2a", 0, 0, 0], ["Cr", "2c", 0, 0.5, 0], ["S", "4g", 0.1044, 0.2472, 0], ["S", "4g", 0.1194, 0.8917, 0], ["S", "4g", 0.1802, 0.4803, 0], ["S", "4g", 0.1879, 0.7104, 0], ["S", "4g", 0.4171, 0.5748, 0], ["S", "4g", 0.4792, 0.0975, 0]], "relaxed_in": "r²SCAN", "starting_structure": "a calculated one from the Materials Project"}, "values": {"sites": {"Y1": {"Vzz_1e21_V_per_m2": -4.09, "asymmetry": 0.48}, "Y2": {"Vzz_1e21_V_per_m2": -4.08, "asymmetry": 0.8}, "Y3": {"Vzz_1e21_V_per_m2": 2.94, "asymmetry": 0.17}, "Cr1": {"Vzz_1e21_V_per_m2": -5.84, "asymmetry": 0.19, "isotope": "53Cr", "quadrupole_coupling_size_MHz": 21.2, "highest_NQR_line_MHz": 10.7}, "Cr2": {"Vzz_1e21_V_per_m2": 1.36, "asymmetry": 0.97, "isotope": "53Cr", "quadrupole_coupling_size_MHz": 4.94, "highest_NQR_line_MHz": 2.83}, "S1": {"Vzz_1e21_V_per_m2": -1.85, "asymmetry": 0.52, "Vzz_axis": "towards a neighbouring Y", "isotope": "33S", "quadrupole_coupling_size_MHz": 3.11, "highest_NQR_line_MHz": 1.62}, "S2": {"Vzz_1e21_V_per_m2": 2.38, "asymmetry": 0.55, "Vzz_axis": "towards a neighbouring Cr", "isotope": "33S", "quadrupole_coupling_size_MHz": 3.99, "highest_NQR_line_MHz": 2.09}, "S3": {"Vzz_1e21_V_per_m2": 1.24, "asymmetry": 0.46, "Vzz_axis": "at 48° to its shortest bond (to Cr)", "isotope": "33S", "quadrupole_coupling_size_MHz": 2.08, "highest_NQR_line_MHz": 1.07}, "S4": {"Vzz_1e21_V_per_m2": -2.48, "asymmetry": 0.31, "Vzz_axis": "at 83° to its shortest bond (to Y)", "isotope": "33S", "quadrupole_coupling_size_MHz": 4.16, "highest_NQR_line_MHz": 2.11}, "S5": {"Vzz_1e21_V_per_m2": -6.27, "asymmetry": 0.51, "Vzz_axis": "at 83° to its shortest bond (to Cr)", "isotope": "33S", "quadrupole_coupling_size_MHz": 10.5, "highest_NQR_line_MHz": 5.48}, "S6": {"Vzz_1e21_V_per_m2": -3.17, "asymmetry": 0.35, "Vzz_axis": "at 89° to its shortest bond (to Cr)", "isotope": "33S", "quadrupole_coupling_size_MHz": 5.31, "highest_NQR_line_MHz": 2.71}}}, "ground_state": {"method": "r²SCAN", "program": "dft", "energy_above_hull_meV_per_atom": 6, "magnetic_order": "ferromagnetic", "kind_of_order_is_decided_in_this_method": false}, "notes_on_the_results": {"notes": ["By Löwdin's projections, S4's p orbital along the axis of Vzz holds 1.63 electrons, and the two across it 1.58 each on average; S5's p orbital along the axis of Vzz holds 1.67 electrons, and the two across it 1.55 each on average; S6's p orbital along the axis of Vzz holds 1.64 electrons, and the two across it 1.57 each on average. These counts move charge from anions to cations, so they compare only between sites with like neighbours, and to about 0.03 electron. In our tests an imbalance of under 0.2 electron followed the gradient poorly.", "Where the asymmetry is near 1, Vzz's sign and axis say little.", "The remaining notes are on the crystal's structure and ground state.", "The magnetic order is undecided, since the lowest states are too close to rank with confidence.", "The gap depends on the order: in r²SCAN and on the same k-points, another state, with opposed spins and no net moment, has a gap that is 0.09 eV wider.", "Without a U, the gap in r²SCAN of a compound with moments on an open d shell can be several times too narrow."]}, "run_times": {"this_property": ["r²SCAN single point with electric field gradients (40 atoms, 60 k-points, spin-polarised): 58 s on 16 vCPUs (AMD EPYC).", "r²SCAN single point (40 atoms, 60 k-points, spin-polarised): 88 s on 16 vCPUs (AMD EPYC).", "Together these used 39 vCPU-minutes."]}}